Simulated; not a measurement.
{"formula": "BaNb(BO3)2", "space_group": "R-3", "property": "altermagnetism and spin splitting", "method": {"name": "r²SCAN", "program": "dft", "known_error": "Its classing of a given order agreed with a second analysis for all 137 antiferromagnets in our tests, so it is as sure as the calculated order and structure."}, "notes": ["These values belong to the calculated collinear order, which may well not be the real one, and another order would have others.", "The remaining notes are on the crystal's structure and ground state.", "r²SCAN can choose the wrong magnetic order, or give one to a crystal that really has none."], "caution": "The crystal's structure or ground state is in some doubt; see the notes after the results.", "values": {"is_altermagnet": false, "largest_spin_moment_within_a_sphere_μB": 0.49}, "structure": {"cell": {"a": 5.197, "c": 16.386}, "sites": [["Ba", "3a", 0, 0, 0], ["Nb", "3b", 0, 0, 0.5], ["B", "6c", 0, 0, 0.2362], ["O", "18f", 0.0333, 0.4733, 0.9053]], "relaxed_in": "r²SCAN", "starting_structure": "a calculated one from the Alexandria database"}, "ground_state": {"method": "r²SCAN", "program": "dft", "energy_above_hull_meV_per_atom": 52, "magnetic_order": "antiferromagnetic", "kind_of_order_is_decided_in_this_method": false}, "notes_on_the_results": {"notes": ["In the calculated order, spins are opposed in 2/3 of the Nb–Nb pairs at 5.20 Å and in 2/3 at 6.23 Å. The real crystal's pattern can be another.", "It isn't an altermagnet, since a translation takes one spin's atoms to the other's, which makes the two spins' bands the same at every k-point. None of the orders that were searched is one.", "The remaining notes are on the crystal's structure and ground state.", "The magnetic order is undecided, since the lowest states are too close to rank with confidence.", "The gap depends on the order: in r²SCAN and on the same k-points, another state, with a net moment of 1.0 μB per formula unit, has a gap that is 0.07 eV narrower.", "Without a U, the gap in r²SCAN of a compound with moments on an open d shell can be several times too narrow."]}}